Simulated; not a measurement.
{"property": "migration barrier of a dopant or an impurity", "host": "ZrO2", "host_structure": "monoclinic", "guest": "Ru", "defect": "interstitial Ru", "charge": 4, "unpaired_electrons": 2, "choice_of_charge": "A rough first look in r²SCAN tried the charges +4, +3, +2 and +1. This one was taken as the lowest of those over part of the gap. It needn't be the stable one at a given Fermi level.", "definition": "The highest point of the lowest path that was found on which the guest can travel without end in at least one direction, counted from the defect's lowest form (a form is a relaxed local minimum), at a fixed charge and spin. As for diffusion in equilibrium, the path needn't pass through that form, though a guest that starts there has to get out of it first. The guest may take a host atom's site while that atom stays beside it (within 3.3 Å for the lowest form, unless the path has a lower one, and about 4.7 Å on the way, or 0.3 Å more in the larger cell). It leaves out the energy to form the defect, and any trapping at others.", "method": "Plane-wave PAW DFT in our DFT code, on the host's r²SCAN lattice, with the supercell fixed and all atoms free. Forms were relaxed from many starts and joined by climbing-image elastic bands, in r²SCAN at 420 eV, in 96 sites with one mean-value k-point. The search then went on from its low forms and hops in 240 sites with the Γ point. In all it took 341 relaxations and 291 bands in r²SCAN. r²SCAN's barrier is from single points on the deciding structures, at 520 eV with one mean-value k-point. HSE06's adds to each of those the change from r²SCAN to HSE06 in the 96-site cell, where both relaxed the forms and the bands. HSE06 had no search of its own. The number of unpaired electrons was held, and a path on which it changes could be lower. A charged cell has a uniform background, and no correction, which would nearly cancel in a barrier. There is no zero-point, thermal, spin–orbit or added dispersion term.", "known_errors": "Against measured barriers of interstitials, r²SCAN missed 13 in covalent semiconductors, mostly silicon, by 0.11 eV on average (at worst 0.75 too low); 5 of H, Li and He in TiO₂, SnO₂ and In₂O₃ by 0.42 eV on average (at worst 1.15 too low); and 10 loosely measured ones, most in nitrides, by 0.43 eV on average (at worst 1.15 too low). HSE06 did about as well. None was of a halogen or in HfO₂, ZrO₂ or Al₂O₃, and a measured barrier can include trapping or be along a harder direction. The search can miss a lower form or path. A second one, with other random starts and twice the effort, moved 3 of 97 barriers by over 0.1 eV. VASP, on the same structures, came within 0.02 eV of 18 r²SCAN barriers of closed-shell defects in hosts with a gap, on average, and 0.11 at worst.", "migration_barrier_eV": {"r2SCAN": 2.93, "HSE06": 2.85}, "r2SCAN_barrier_is_for_travel": "along [1 0 1]", "directions": {"about": "These are r²SCAN's as relaxed, and those by extent count from form A. Directions and planes are in the conventional cell, and stand for their equivalents, which together may span more dimensions than one path does. All but the lowest had a lighter search, and so are upper bounds.", "r2SCAN_barriers_by_extent_of_travel_eV": {"along [1 0 1]": 2.93, "in all three dimensions": 3.06}}, "path": {"about": "Structures and energies here are r²SCAN's as relaxed, before the final single points, and energies count from form A. A letter stands for all of a form's copies by symmetry, and a hop may be taken either way. Up to five of the lowest forms are listed, with those on the path. Other atoms than those named may lie well off their sites.", "forms": {"A": {"r2SCAN_energy_eV": 0.0, "is": "Ru between the sites. Nearest to the guest are 6 O at 1.91 to 2.13 Å."}, "B": {"r2SCAN_energy_eV": 0.58, "is": "Ru between the sites. Nearest to the guest are 6 O at 1.92 to 2.14 Å."}, "C": {"r2SCAN_energy_eV": 0.89, "is": "Ru between the sites. Nearest to the guest are 6 O at 1.94 to 2.13 Å."}, "D": {"r2SCAN_energy_eV": 1.02, "is": "Ru 0.6 Å from a site of Zr, with a displaced Zr atom 2.5 Å from it. Nearest to the guest are 6 O at 1.88 to 2.24 Å."}, "E": {"r2SCAN_energy_eV": 1.67, "is": "Ru between the sites. Nearest to the guest are 6 O at 1.91 to 2.16 Å."}, "F": {"r2SCAN_energy_eV": 1.68, "is": "Ru between the sites, with a displaced Zr atom 2.8 Å from it. Nearest to the guest are 5 O at 1.86 to 2.05 Å."}, "G": {"r2SCAN_energy_eV": 2.1, "is": "Ru between the sites. Nearest to the guest are 6 O at 1.94 to 2.16 Å."}, "H": {"r2SCAN_energy_eV": 2.15, "is": "Ru between the sites. Nearest to the guest are 6 O at 1.83 to 2.16 Å."}}, "hops": [{"hop": 1, "between": ["A", "B"], "largest_moves": "Ru by 1.1 Å", "r2SCAN_energies_along_it_eV": [0.0, 0.47, 0.98, 0.85, 0.58]}, {"hop": 2, "between": ["B", "G"], "largest_moves": "Zr by 1.4 Å", "r2SCAN_energies_along_it_eV": [0.58, 0.76, 1.62, 2.26, 2.15, 2.1]}, {"hop": 3, "between": ["G", "D"], "largest_moves": "Ru by 2.5 Å", "r2SCAN_energies_along_it_eV": [2.1, 2.37, 2.69, 2.93, 2.58, 2.13, 2.13, 1.91, 1.18, 1.02], "is_the_highest": true, "its_moments_or_occupations_change_on_the_way": true}, {"hop": 4, "between": ["D", "F"], "largest_moves": "Ru by 0.9 Å", "r2SCAN_energies_along_it_eV": [1.02, 1.12, 1.64, 1.97, 1.68]}, {"hop": 5, "between": ["F", "H"], "largest_moves": "Zr by 1.2 Å and Ru by 0.8 Å", "r2SCAN_energies_along_it_eV": [1.68, 1.94, 1.92, 2.36, 2.22, 2.15]}, {"hop": 6, "between": ["B", "H"], "largest_moves": "Ru by 1.1 Å", "r2SCAN_energies_along_it_eV": [0.58, 1.07, 2.09, 2.47, 2.15]}], "a_sequence_of_hops_that_repeats": [1, 2, 3, 4, 5, 6, 1], "at_the_highest_saddle": "Nearest to the guest are 5 O at 1.86 to 2.05 Å."}, "other_spins_with_energies_over_this_lowest_form": [{"unpaired_electrons": 0, "is_a_closed_shell": true, "lowest_form_eV": {"r2SCAN_in_the_smaller_cell": 0.49}, "top_of_its_path_eV": {"r2SCAN_in_the_smaller_cell": 3.33}}], "r2SCAN_as_relaxed_by_sites_in_the_supercell_eV": {"96": 2.96, "240": 2.93, "96, for the larger cell's form and saddle": 2.96}, "structures": {"about": "The cells are the host's r²SCAN ones. The atoms are those within 4.5 Å of the guest, in Å from it, as r²SCAN relaxed them. The saddle needn't lie beside the lowest form.", "space_group": "P2_1/c (14)", "conventional_cell_ang": [[5.154, 0.0, 0.0], [0.0, 5.226, 0.0], [-0.872, 0.0, 5.259]], "supercell_ang": [[-3.41, 10.451, -10.518], [3.41, 10.451, 10.518], [14.59, 0.0, 5.259]], "lowest_form": ["Ru 0.00 0.00 0.00", "O -0.12 0.81 -1.72", "O 0.12 -0.81 1.73", "O 0.56 -1.70 -0.86", "O -0.56 1.71 0.86", "O -1.88 -1.00 0.00", "O 1.88 1.00 -0.01", "Zr -1.97 0.29 1.74", "Zr 1.98 -0.30 -1.74", "Zr 1.37 -2.54 1.10", "Zr -1.37 2.54 -1.10", "O 2.90 -1.33 0.05", "O -2.91 1.33 -0.06", "Zr 1.25 2.87 1.15", "Zr -1.25 -2.87 -1.15", "O 1.88 1.35 2.56", "O -1.88 -1.36 -2.56", "O 0.43 3.44 -0.80", "O -0.43 -3.44 0.81", "O 0.97 -0.88 -3.46", "O -0.97 0.88 3.46", "Zr 3.47 0.16 1.57", "Zr -3.47 -0.16 -1.57", "O -2.35 1.37 -2.73", "O 2.35 -1.37 2.73", "Zr 0.83 -0.18 3.79", "Zr -0.83 0.18 -3.79", "O -2.79 -1.33 2.73", "O 2.79 1.33 -2.74"], "highest_saddle": ["Ru 0.00 0.00 0.00", "O -0.34 -1.35 1.23", "O 0.44 -1.11 -1.51", "O -1.71 0.86 0.29", "O 0.29 1.38 1.40", "O 0.85 1.36 -1.27", "Zr 2.57 0.15 -1.11", "Zr -0.72 2.72 -0.33", "Zr -1.22 0.31 2.58", "O -2.39 -1.65 -0.59", "Zr -0.76 -2.92 -0.32", "Zr -0.36 0.36 -3.10", "O 2.27 -0.79 2.14", "O -1.41 1.89 -2.26", "O 2.75 -1.75 -0.60", "O 3.42 0.98 0.40", "O -2.91 -0.70 2.06", "Zr -3.67 -0.18 0.10", "Zr 1.19 -2.30 2.79", "O -1.99 -0.80 -3.25", "O -0.44 -1.16 3.82", "O 0.46 -3.77 1.32", "Zr 2.01 -2.51 -2.56", "O 0.01 3.99 1.12", "O 0.90 -3.87 -1.33", "Zr 1.14 2.93 2.79", "O -2.31 1.89 3.04", "O 0.01 1.38 4.04", "O -1.43 -3.43 -2.23", "O -2.48 3.52 -0.53", "O 0.42 4.06 -1.52", "O 3.10 -0.69 -3.00", "O 1.32 1.47 -3.90", "O 0.88 -1.28 -4.13", "Zr 1.99 3.05 -2.56"]}, "warnings_in_any_run_including_those_set_aside": {"cutoff_below_recommended": "The cutoff of 420 eV is below the recommended 500 eV.", "changed_orbitals": "An atom's p, d or f electrons moved to other orbitals or atoms between two SCF runs.", "lost_moment": "An atom or the cell lost its initial magnetic moment.", "changed_spin": "The magnetic moment of an atom or the cell changed by 0.5 Bohr magnetons between two SCF runs.", "neb_electronic_states": "The barrier may be based on energies from two different electronic states.", "neb_end_point": "The first end point is at least 1.039 eV higher than another geometry on the same side of the energy maximum, so the barrier from this end point is underestimated."}, "run_times": ["a first look at one charge, with several r²SCAN relaxations side by side, in our DFT code (97 atoms): 674 s on 16 vCPUs (AMD EPYC).", "a stretch of the search, which is many r²SCAN relaxations and elastic bands, in our DFT code, 14 runs (97 to 241 atoms): 3,419 to 7,355 s each on 16 vCPUs (AMD EPYC, Intel Xeon).", "r²SCAN single point, in our DFT code, 7 runs (97 atoms): 16 to 52 s each on 16 vCPUs (AMD EPYC, Intel Xeon).", "r²SCAN single point, at the higher cutoff and on the finer mesh, in our DFT code, 5 runs (241 atoms): 161 to 273 s each on 16 vCPUs (AMD EPYC).", "relaxations in r²SCAN and then in HSE06, in our DFT code (97 atoms): 280 s on 16 vCPUs (AMD EPYC).", "elastic bands in r²SCAN and then in HSE06, with their ends' relaxations, in our DFT code, 4 runs (97 atoms): 1,760 to 3,235 s each on 16 vCPUs (AMD EPYC).", "HSE06 single point, in our DFT code (97 atoms): 231 s on 16 vCPUs (AMD EPYC)."]}